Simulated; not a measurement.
{"formula": "MoTe3SeBr", "space_group": "P-1", "property": "orbital make-up of the electronic states", "method": {"name": "r²SCAN+rVV10, with Löwdin's projections of the states", "program": "our DFT code", "known_error": "In our tests on 61 crystals, our DFT code and VASP agreed within 0.05 eV on a centre and 1 point on a share nine times in ten, but another choice of orbitals often changes a share by 10 to 60% of itself, and typically moves a centre by 0.1 eV, or by 0.3 for an early metal's d and 0.7 for a metal's p."}, "notes": ["Our DFT code projects the states on free atoms' orbitals, made orthogonal by Löwdin's method, and our own script averages over energy, so counts and shares are approximate.", "A shell's centre is the mean energy of the middle 80% of its filled states, over all its element's atoms, and its marks are the means around their 10% and 90% points. Its count includes its share of the bonds, so a formally empty shell has one too.", "Energies are from the valence-band top, and states are counted down to −17 eV. A shell may have gaps between its marks, so its centre is a mean and needn't be a level. Weight in a distant band can pull a mark far out, and the centre too.", "The shares of the highest filled and the lowest empty state are means over any states that are degenerate with them. Those within 0.3 eV can differ, since a flatter band nearby can outweigh that state.", "The rest of the states lies in shells that aren't named, such as most elements' outer s, or in no orbital, as between the atoms. Most metals' empty p shells aren't projected on, so their neighbours' counts and shares take in part of that weight.", "These states are calculated without spin–orbit coupling, which would split Br 4p, Se 4p and Te 5p.", "The remaining notes are on the crystal's structure and ground state.", "Without spin–orbit coupling, a narrow gap in r²SCAN+rVV10 of a compound of Sb, Te, Hg or Tl can be too wide as well as too narrow."], "caution": "The crystal's structure or ground state is in some doubt; see the notes after the results.", "structure": {"cell": {"a": 6.711, "b": 7.896, "c": 7.706, "alpha": 111.71, "beta": 102.75, "gamma": 101.61}, "sites": [["Mo", "2i", 0.216, 0.0005, 0.4994], ["Te", "2i", 0.1221, 0.3288, 0.6766], ["Te", "2i", 0.3885, 0.8682, 0.1809], ["Te", "2i", 0.4587, 0.7603, 0.5666], ["Se", "2i", 0.0279, 0.8865, 0.7105], ["Br", "2i", 0.2489, 0.4034, 0.0825]], "relaxed_in": "r²SCAN+rVV10", "starting_structure": "a calculated one from the Open Quantum Materials Database"}, "values": {"filled_shells": {"Mo 4d": {"electrons_per_atom": 5.3, "centre_eV": -2.45, "lower_mark_eV": null, "upper_mark_eV": -0.6}, "Te 5s": {"electrons_per_atom": 1.9, "centre_eV": -11.09, "lower_mark_eV": -13.4, "upper_mark_eV": -6.3}, "Te 5p": {"electrons_per_atom": 3.9, "centre_eV": -3.04, "lower_mark_eV": null, "upper_mark_eV": -0.9}, "Se 4p": {"electrons_per_atom": 4.3, "centre_eV": -2.97, "lower_mark_eV": -5.3, "upper_mark_eV": -0.8}, "Br 4p": {"electrons_per_atom": 5.5, "centre_eV": -2.25, "lower_mark_eV": -4.5, "upper_mark_eV": -1.2}}, "shares_within_0.3_eV_of_the_valence_band_top_percent": {"Te 5p": 40, "Mo 4d": 34, "Se 4p": 18, "Br 4p": 5, "Te 5s": 1, "the rest": 2}, "shares_within_0.3_eV_of_the_conduction_band_bottom_percent": {"Te 5p": 63, "Mo 4d": 17, "Se 4p": 8, "Br 4p": 6, "Te 5s": 1, "the rest": 4}, "shares_of_the_highest_filled_state_percent": {"Te 5p": 40, "Mo 4d": 39, "Se 4p": 14, "Br 4p": 4, "the rest": 2}, "shares_of_the_lowest_empty_state_percent": {"Te 5p": 65, "Br 4p": 12, "Se 4p": 8, "Mo 4d": 8, "Te 5s": 3, "the rest": 5}}, "ground_state": {"method": "r²SCAN+rVV10", "program": "our DFT code", "energy_above_hull_meV_per_atom": 30, "magnetic_order": "none"}, "notes_on_the_results": {"notes": ["Part of Mo 4d lies far down, among the s bands, which pull its lower mark down to −6.8 eV, so that isn't given as a value.", "Part of Te 5p lies far down, among the s bands, which pull its lower mark down to −6.0 eV, so that isn't given as a value.", "The remaining notes are on the crystal's structure and ground state.", "The crystal's relaxation moved far from the starting structure."]}, "run_times": {"this_property": ["Our DFT code, r²SCAN+rVV10 single point with density of states (12 atoms, 4×4×4 k-mesh, 576-point k-mesh for the density of states): 98 s on 16 vCPUs (Intel Xeon)."]}}